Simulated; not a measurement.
{"step": "TiCl3* → TiCl2* + Cl*", "face": "C54-TiSi₂(111)", "about": "Part of a network of reactions for the thermal atomic layer deposition of TiSi2 on itself. The slab was cut from the crystal at rev-vdW-DF2's lattice (a = 4.805, b = 8.267, c = 8.541 Å), and is 6.9 Å thick, with its lowest 42% of atoms held and Si outermost. In rev-vdW-DF2 it had the lowest surface energy of 26 endings of 9 low-index faces that aren't polar, each in its smallest cell, at chemical potentials midway between those of the film's equilibria with its two neighbouring solids. In rev-vdW-DF2's tests of this slab with Cl, CO and an adatom, a finer k-mesh than the energies' moved an energy of adsorption by up to 0.01 eV (1.1%), a wider cell (where the site was the same) by 0.006 eV (0.5%), and more held layers by 0.04 eV (3.5%), where the percentages are of those energies' mean size. The film is taken to be this form of the crystal, though it may grow in another, or be amorphous.", "method": "Plane-wave PAW DFT in our DFT code. rev-vdW-DF2 made the structures and vibrations, from starts that learned potentials proposed, and r²SCAN+rVV10, optB88-vdW and RPBE are single points on those structures. optB88-vdW is close kin to rev-vdW-DF2, so their agreement shows little, and RPBE has no dispersion, so it binds large fragments too weakly. A star marks what is adsorbed. Each fragment is alone in its cell on a clean face, where a film that grows is crowded and rough. Energies are electronic, with no zero-point energy unless they say so. The slab is Ti24Si48, with its lowest 30 atoms held, in a cell of 1.36 nm² by 22.5 Å, with a dipole correction. Its k-mesh is 2×2 shifted for structures and 3×3 for energies, which are extrapolated from a Gaussian smearing of 0.2 eV. Each energy had a search for lower electronic states. rev-vdW-DF2's also tested for a magnet, and the other methods have spin only where it found one. Wavenumbers are with the slab held still, so by the reduced mass the stretch of a bond to one of its atoms is too low, by up to about half where that atom is much the lighter. Reactants and products are each at their lowest found, and apart, from runs that aren't among those timed here. Atoms count as bonded within 1.22 times the sum of their covalent radii plus 0.1 Å, and hollows of different stacking aren't told apart.", "search": "The learned potential PET-MAD began 18 scans and 40 guesses with the bonds half made, and refined the lowest, which it also tried at 24 other places. Another learned potential climbed from 32 copies of the lowest tops. DFT tried 1 of the lowest paths, and a lower one may exist. Moves between sites and conformers are taken to be faster than the step. One calculator jumped between all these structures, which is the likely cause of any warning on its trajectory's energy.", "known_errors": ["Against 15 barriers of small molecules on Ru, Rh, Ir and NiAl, derived from measurements (three are those of functionals that match molecular beams, one of them RPBE), the mean absolute error was 0.41 eV (46% of the mean size) in rev-vdW-DF2, 0.50 (55%) in r²SCAN+rVV10, 0.35 (39%) in optB88-vdW and 0.16 (18%) in RPBE. On average rev-vdW-DF2 put the 7 from the gas 0.56 eV (77%) too low, the 5 splittings on the surface 0.29 eV (31%) too low and the 3 recombinations 0.28 eV (22%) too high. In rev-vdW-DF2, 29 differences between them of over 0.2 eV (0.87 on average) were 58% off, and 86% had the right sign. So rev-vdW-DF2 missed our pass mark (0.2 eV and 25%, with differences under 50% off and 85% right in sign). RPBE met it. Trends between faces are barely tested. No measured case had a halogen, a precursor or a large ligand, or was on Mo or a silicide.", "In all 26 whole reactions that were checked against tabulated enthalpies (of metal halides, carbonyls and RuO₄), all four methods put the way from the gaseous precursor to the film too far uphill, by a mean 1.6 to 1.9 eV a molecule (47% to 57% of the mean size). Their spread doesn't show this error, and how it's shared among the steps is unknown.", "A random 162 steps were searched again on PET-MAD alone, about three times as hard and from another seed. In rev-vdW-DF2 its top was over 0.1 eV lower (about 14% of a typical barrier) in 24, and that much higher in 11. Only 10 of the lower ones were converged saddles that lead to the products, and those were at most 0.5 eV lower.", "As a test of the program alone, VASP made r²SCAN+rVV10 single points on the same structures for 1099 steps of smaller fragments without spin. Its barriers differed from our DFT code's by a mean 0.004 eV (0.6% of their mean size), and by at most 0.03."], "outcome": "The top is a saddle that was converged on DFT's forces, with a negative curvature along its mode. DFT relaxations from its two sides gave the structures before and after it. Those could stop at 0.05 eV/Å, so either may be a shelf and no true minimum. The saddle's mode hardly changes the reacting Ti–Cl distance, so it's mainly another motion, such as a turn, a slide or an approach to the slab.", "top_above_the_reactants_eV": {"rev-vdW-DF2": 0.23, "r²SCAN+rVV10": 0.26, "optB88-vdW": 0.32, "RPBE": 0.42, "range": "0.19 eV, 62% of their mean size (0.09 eV without RPBE)"}, "reaction_energy_eV": {"rev-vdW-DF2": 0.05, "r²SCAN+rVV10": 0.05, "optB88-vdW": 0.16, "RPBE": 0.17, "range": "0.12 eV, 112% of their mean size (0.11 eV without RPBE)", "signs": "agree"}, "rates": {"about": "By transition-state theory, at kT/h over the highest in free energy of the top and the two sides, with no tunnelling, diffusion or count of equivalent paths. Where two fragments meet, a constant is per site, and is to be multiplied by both coverages. The adsorbate's atoms vibrate harmonically on a rigid slab, with imaginary modes and those under 50 cm⁻¹ raised to that, which understates the entropy of what is loosely bound.", "°C": [200, 300, 400], "forward": {"rev-vdW-DF2_zero_point_change_to_the_top_eV": -0.02, "rev-vdW-DF2_prefactor_over_the_top_at_300_°C_per_s": "1.1e+12", "log10_rate_constant_per_s": {"rev-vdW-DF2": [9.7, 10.2, 10.5], "r²SCAN+rVV10": [9.4, 9.9, 10.2], "optB88-vdW": [8.8, 9.3, 9.8], "RPBE": [7.7, 8.5, 9.0], "range": [2.0, 1.7, 1.5], "range_without_RPBE": [0.9, 0.9, 0.7]}}, "backward": {"rev-vdW-DF2_zero_point_change_to_the_top_eV": -0.01, "rev-vdW-DF2_prefactor_over_the_top_at_300_°C_per_s": "1.6e+12", "log10_rate_constant_per_s": {"rev-vdW-DF2": [10.3, 10.6, 10.9], "r²SCAN+rVV10": [10.0, 10.4, 10.7], "optB88-vdW": [10.5, 10.8, 11.0], "RPBE": [9.6, 10.0, 10.4], "range": [0.9, 0.8, 0.6], "range_without_RPBE": [0.5, 0.4, 0.3]}}}, "in_rev-vdW-DF2": {"apart": {"TiCl3*": "Ti to 2 Si and 1 Ti", "TiCl2*": "Ti to 4 Si and 2 Ti; Cl to 1 Ti", "Cl*": "Cl to 1 Si and 1 Ti"}, "along_the_path": {"before": {"eV_against_the_top_on_the_structures_mesh": -0.01, "parting_Ti1–Cl4_Å": 2.65, "bonded": "Ti to 3 Si and 1 Ti; Cl to 1 Ti; Cl to 1 Si and 1 Ti"}, "top": {"eV_against_the_top_on_the_structures_mesh": 0.0, "parting_Ti1–Cl4_Å": 2.62, "bonded": "Ti to 3 Si and 1 Ti; Cl to 1 Ti; Cl to 1 Si"}, "after": {"eV_against_the_top_on_the_structures_mesh": -0.3, "parting_Ti1–Cl4_Å": 4.21, "bonded": "Ti to 4 Si and 2 Ti; Cl to 1 Ti; Cl to 1 Si and 1 Ti"}}, "at_the_top": {"bonds_to_the_slab_Å": {"Ti1–Si(s)": [2.58, 2.73, 3.16], "Ti1–Ti(s)": [2.82], "Cl2–Ti(s)": [2.69], "Cl4–Si(s)": [2.28]}, "own_bonds_Å": {"Ti1–Cl2": 2.43, "Ti1–Cl3": 2.25, "Ti1–Cl4": 2.62}, "bader_charge_e": -0.44, "bader_charges_e": {"Ti1": 1.43, "Cl2": -0.63, "Cl3": -0.56, "Cl4": -0.68}, "work_function_eV": {"clean": 4.68, "with_it": 5.11}, "d_band_centre_of_the_bonded_atoms_when_clean_eV": 1.08, "largest_move_of_a_slab_atom_Å": 0.33, "wavenumbers_cm-1": "21 49 62 81 90 129 131 144 160 241 262 378", "structure_Å": "Ti1 0.00 0.00 0.94; Cl2 -1.91 -1.31 1.65; Cl3 0.41 1.35 2.69; Cl4 1.78 -1.64 1.95; Ti(s) 0.06 -0.27 -1.87; Si(s) -0.87 -2.51 -0.78; Si(s) 1.83 1.31 -0.60; Si(s) -1.89 1.48 -0.01; Ti(s) -2.85 -0.95 -0.84; Si(s) 1.38 -2.79 0.02"}}, "doubts": ["Some of these results are doubtful; see the notes after them."], "notes_on_the_results": {"doubts": ["On a rigid slab the saddle has no imaginary mode, so its lowest one is left out of the rates."]}, "run_times": ["a search for a fragment's poses with the learned potential PET-MAD (76 atoms): 370 s on 16 vCPUs (AMD EPYC).", "a search for a step's saddles with the learned potential PET-MAD (76 atoms): 677 s on 16 vCPUs (AMD EPYC).", "rev-vdW-DF2 search for a saddle and its ends in our DFT code, with the learned potential PET-MAD choosing the steps, 2 runs (76 atoms): 315 to 552 s each on 16 vCPUs (AMD EPYC).", "rev-vdW-DF2 relaxation of a slab in our DFT code (72 atoms): 25 s on 16 vCPUs (AMD EPYC).", "rev-vdW-DF2 single point on a slab in our DFT code, with a search for lower electronic states, 3 runs (72 to 76 atoms): 15 to 228 s each on 16 vCPUs (AMD EPYC).", "r²SCAN+rVV10 single point on a slab in our DFT code, with a search for lower electronic states, 2 runs (72 to 76 atoms): 68 to 120 s each on 16 vCPUs (AMD EPYC).", "optB88-vdW single point on a slab in our DFT code, with a search for lower electronic states, 2 runs (72 to 76 atoms): 23 to 38 s each on 16 vCPUs (AMD EPYC).", "RPBE single point on a slab in our DFT code, with a search for lower electronic states, 2 runs (72 to 76 atoms): 31 to 33 s each on 16 vCPUs (AMD EPYC).", "searches for saddles and their ends with a learned potential, and not DFT (76 atoms): 17 s on one shared H100.", "rev-vdW-DF2 force constants of an adsorbate by finite differences in our DFT code (76 atoms): 300 s on 16 vCPUs (AMD EPYC)."]}